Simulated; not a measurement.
{"formula": "LaZn3N3", "space_group": "P6_3/mmc", "property": "orbital make-up of the electronic states", "method": {"name": "r²SCAN, with Löwdin's projections of the states", "program": "our DFT code", "known_error": "In our tests on 61 crystals, our DFT code and VASP agreed within 0.05 eV on a centre and 1 point on a share nine times in ten, but another choice of orbitals often changes a share by 10 to 60% of itself, and typically moves a centre by 0.1 eV, or by 0.3 for an early metal's d and 0.7 for a metal's p."}, "notes": ["Our DFT code projects the states on free atoms' orbitals, made orthogonal by Löwdin's method, and our own script averages over energy, so counts and shares are approximate.", "A shell's centre is the mean energy of the middle 80% of its filled states, over all its element's atoms, and its marks are the means around their 10% and 90% points. Its count includes its share of the bonds, so a formally empty shell has one too.", "What a shell has below the lowest energy that is counted, as in the 2s bands of N, O and F, is left out, so its count can be short.", "In our tests against measurement (in arXiv:1505.05245 and arXiv:2007.11150), r²SCAN put the d states of Zn and Cd 1.6 to 3.2 eV too high.", "Energies are from the valence-band top, and states are counted down to −12 eV, or −17 for Zn 3d. A shell may have gaps between its marks, so its centre is a mean and needn't be a level. Weight in a distant band can pull a mark far out, and the centre too.", "The shares of the highest filled and the lowest empty state are means over any states that are degenerate with them. Those within 0.3 eV can differ, since a flatter band nearby can outweigh that state.", "The d shell of La is wide enough to take in part of the neighbours' states, so its weight in the filled states can be too high.", "The f shell of La is empty in the free atom, so its count is mixed in from other states, and its weight in the filled states depends much on the projection."], "caution": "Some of these results are doubtful; see the notes after them.", "values": {"filled_shells": {"La 5d": {"electrons_per_atom": 1.5, "centre_eV": -3.08, "lower_mark_eV": -5.5, "upper_mark_eV": -1.5}, "La 4f": {"electrons_per_atom": 0.3, "centre_eV": -1.97, "lower_mark_eV": -4.6, "upper_mark_eV": -0.9}, "Zn 3d": {"electrons_per_atom": 10.0, "centre_eV": -6.35, "lower_mark_eV": -7.0, "upper_mark_eV": -5.1}, "N 2p": {"electrons_per_atom": 4.5, "centre_eV": -2.7, "lower_mark_eV": -6.2, "upper_mark_eV": -1.0}}, "shares_within_0.3_eV_of_the_valence_band_top_percent": {"N 2p": 78, "Zn 3d": 15, "La 4f": 1, "La 5d": 1, "the rest": 4}, "shares_within_0.3_eV_of_the_conduction_band_bottom_percent": {"La 5d": 16, "N 2p": 10, "Zn 3d": 2, "La 4f": 1, "the rest": 71}, "shares_of_the_highest_filled_state_percent": {"N 2p": 80, "Zn 3d": 16, "La 4f": 1, "the rest": 3}, "shares_of_the_lowest_empty_state_percent": {"La 5d": 7, "N 2p": 2, "Zn 3d": 1, "the rest": 90}}, "structure": {"cell": {"a": 3.494, "c": 17.623}, "sites": [["La", "2a", 0, 0, 0], ["Zn", "2c", "1/3", "2/3", 0.25], ["Zn", "4f", "1/3", "2/3", 0.6367], ["N", "2d", "1/3", "2/3", 0.75], ["N", "4f", "1/3", "2/3", 0.0876]], "relaxed_in": "r²SCAN", "starting_structure": "a guess, made by putting other elements into a structure that a learned potential had relaxed, and scaling its cell"}, "ground_state": {"method": "r²SCAN", "program": "our DFT code", "energy_above_hull_meV_per_atom": 14, "magnetic_order": "none"}, "notes_on_the_results": {"notes": ["The rest of the states lies in shells that aren't named, such as most elements' outer s, or in no orbital, as between the atoms. At the conduction-band bottom it is so large that the named shells are a poor description. Most metals' empty p shells aren't projected on, so their neighbours' counts and shares take in part of that weight.", "The remaining notes are on the crystal's structure and ground state.", "At its size, the gap in r²SCAN is typically 20 to 40% too narrow, by our tests, and can be under half the real one."]}, "run_times": {"this_property": ["Our DFT code, r²SCAN single point with density of states (14 atoms, 192 k-points, 1,296-point k-mesh for the density of states): 15 s on 16 vCPUs (AMD EPYC)."]}}